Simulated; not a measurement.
{"formula": "BaLa(BO3)2", "space_group": "C2/c", "property": "relaxed structure and formation energy", "method": {"name": "r²SCAN", "program": "dft", "known_error": "On oxides and halides in our tests, it missed measured formation enthalpies by 0.07 eV per atom and volumes by 1% on average. Its competing phases and elements may have used one too. Put on one zero, their energies agreed within 0.13 meV per atom in nine of ten, but about one magnetic run in fifty ended in another state."}, "notes": ["A learned potential took the relaxation's first steps, and DFT finished it. No distortion of lower symmetry was looked for, except any that an order of spins or orbitals brings, so the crystal may be unstable against one.", "The hull is built from a list of measured and predicted phases of these elements, in the same method. Most of those were relaxed by a learned potential and then loosely by DFT, which in a few left the potential's cell as it was.", "The states at the Fermi level are averaged over about 0.1 eV.", "A label such as O1 counts that element's sites, in the structure's order.", "Our list of phases has no other structure of this formula, so none was compared.", "r²SCAN can give a metal moments that are too large, or that the real one lacks, and can choose the wrong order."], "caution": "Some of these results are doubtful; see the notes after them.", "values": {"formation_energy_eV_per_atom": -2.924, "energy_above_hull_meV_per_atom": 89, "cohesive_energy_eV_per_atom": 6.46, "band_gap_eV": 0.0, "states_at_fermi_level_per_eV_per_atom": 0.33, "unenhanced_sommerfeld_coefficient_mJ_per_K2_per_mol_of_atoms": 0.78, "density_g_per_cm3": 4.47, "volume_Å3_per_atom": 14.62, "magnetic_order": "ferromagnetic", "kind_of_order_is_decided_in_this_method": false, "net_moment_μB_per_formula_unit": 1.0, "dimensions_of_bonding": 3, "is_polar": false, "nearest_neighbours_Å": {"B–O": 1.36, "La–O": 2.42, "Ba–O": 2.72}, "neighbours": {"Ba": "10 O at 2.72 to 3.00 Å", "La": "8 O at 2.42 to 2.65 Å", "B": "3 O (1 at 1.36 and 2 at 1.37 Å)", "O1": "1 B at 1.37 Å, 2 La at 2.42 and 2.62 Å and 1 Ba at 2.87 Å", "O2": "1 B at 1.36 Å, 1 La at 2.43 Å and 2 Ba at 3.00 Å", "O3": "1 B at 1.37 Å, 1 La at 2.65 Å and 2 Ba at 2.72 and 2.91 Å"}, "shortest_distances_of_other_pairs_Å": {"Ba–B": 3.2}, "lowest_mixture_of_other_formulas": [{"formula": "LaBO3", "space_group": "Pnma", "share_of_atoms": 0.5, "formation_energy_eV_per_atom": -3.343, "structure_is_from": "the Materials Project"}, {"formula": "Ba3(BO3)2", "space_group": "C2/c", "share_of_atoms": 0.275, "formation_energy_eV_per_atom": -3.026, "structure_is_from": "our own calculations"}, {"formula": "BaB2O4", "space_group": "P2_1/c", "share_of_atoms": 0.175, "formation_energy_eV_per_atom": -2.903, "structure_is_from": "our own calculations"}, {"formula": "O2", "space_group": "C2/m", "share_of_atoms": 0.05, "formation_energy_eV_per_atom": -0.028, "structure_is_from": "the Materials Project"}], "energy_above_that_mixture_meV_per_atom": 89}, "structure": {"cell": {"a": 8.68, "b": 10.184, "c": 7.107, "beta": 111.39}, "sites": [["Ba", "4e", 0, 0.1441, 0.25], ["La", "4e", 0, 0.5973, 0.25], ["B", "8f", 0.2466, 0.3814, 0.2698], ["O", "8f", 0.0952, 0.3853, 0.1147], ["O", "8f", 0.1691, 0.2338, 0.679], ["O", "8f", 0.1995, 0.0072, 0.6185]], "relaxed_in": "r²SCAN", "before_relaxation": {"source": "a calculated one from the Alexandria database", "space_group": "C2/c", "cell": {"a": 8.706, "b": 10.304, "c": 7.187, "beta": 111.18}, "sites": [["Ba", "4e", 0, 0.1424, 0.25], ["La", "4e", 0, 0.5955, 0.25], ["B", "8f", 0.2459, 0.3789, 0.265], ["O", "8f", 0.0942, 0.3851, 0.1104], ["O", "8f", 0.1718, 0.237, 0.6866], ["O", "8f", 0.1992, 0.011, 0.6225]]}}, "notes_on_the_results": {"notes": ["Through its 10 O, Ba shares edges with 4 Ba, 5 La and 4 B, and corners with 2 La and 2 B. Through its 8 O, La shares edges with 5 Ba, 2 La and 2 B, and corners with 2 Ba and 4 B. Through its 3 O, B shares edges with 2 Ba and 1 La, and corners with 1 Ba and 2 La.", "The formation energy is relative to bcc Ba, double hcp La, α-rhombohedral B and O₂ molecules.", "The BaB₂O₄ in the mixture lies 8 meV per atom below a measured form, which is in space group R3c (COD 2015570).", "The magnetic order is undecided, since a rougher run with opposed spins, which are slight within the atomic spheres, ended near or below parallel spins and wasn't followed up.", "The crystal's carriers and moments are those of holes in its anions' p bands. A functional without exact exchange spreads such holes too far, and so can a hybrid on the same symmetric structure. A real crystal would probably trap them, on single anions or in bonds between two, and not be a magnetic metal."]}, "run_times": {"relaxation_and_ground_state": ["The learned potential PET-MAD, first guess at the structure, which DFT may not use (20 atoms): 14 s on 4 vCPUs (AMD EPYC).", "r²SCAN single point (20 atoms, 36 k-points, spin-polarised): 17 s on 4 vCPUs (AMD EPYC).", "r²SCAN single point, 14 runs (20 atoms): from 7 s (100 k-points, light settings) to 32 s (324 k-points, spin-polarised) on 16 vCPUs (AMD EPYC), summing to 3.6 min.", "r²SCAN relaxation, 2 runs (20 atoms, 144 k-points): 21 s (6 steps) and 36 s (spin-polarised, 7 steps) on 16 vCPUs (AMD EPYC).", "r²SCAN single point with band energies, 2 runs (20 atoms, 324 k-points, spin-polarised): 32 s (bands at 11 k-points) and 58 s (bands at 222 k-points) on 16 vCPUs (AMD EPYC).", "Together these used 98 vCPU-minutes."]}}